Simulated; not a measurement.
{"material": "amorphous Al₇₁Na₂₉ oxide", "nominal_atomic_percent": {"Al": 32.13, "Na": 13.12, "O": 54.75}, "how_its_cells_were_made": "The learned potential PET-MAD-S 1.6 cooled 6 melts of about 100 atoms (starting temperature 3100 to 3800 K) at 69 to 84 K/ps, with its pressure corrected to DFT's, to 45% of their starting temperature, and then to 300 K in a few ps. VASP, in r²SCAN+rVV10 without spin, then relaxed each glass's atoms and volume at 0 K. Springs kept the hot anions from pairing. So fast a quench leaves more disorder than a real glass has, and the composition may really crystallise or unmix.", "cell": "Number 4 of 6. One cell's values scatter about the glass's.", "atoms_in_the_cell": {"Al": 33, "Na": 13, "O": 56}, "structure": {"method": "A learned potential's quench, last relaxed in r²SCAN+rVV10 by our DFT code.", "cubic_cell_side_angstrom": 10.764, "positions_angstrom": {"Al": [[6.1, 2.63, 2.24], [7.51, 6.35, 8.19], [1.8, 7.75, 4.76], [0.22, 4.6, 1.73], [9.14, 2.83, 4.81], [0.68, 1.81, 2.89], [7.43, 0.54, 0.14], [4.16, 2.51, 7.25], [4.52, 9.25, 3.16], [0.25, 0.41, 5.67], [3.44, 0.86, 1.56], [9.89, 4.32, 7.34], [1.47, 2.63, 7.18], [10.15, 0.36, 0.19], [6.44, 2.63, 5.49], [5.3, 10.4, 6.11], [1.11, 8.66, 10.14], [7.84, 5.79, 5.17], [9.6, 8.55, 4.51], [4.7, 1.75, 10.22], [1.8, 0.56, 9.42], [2.75, 6.12, 0.6], [10.59, 5.63, 4.54], [8.85, 2.41, 1.45], [4.33, 6.7, 3.36], [2.5, 9.56, 7.07], [8.26, 0.03, 6.44], [8.36, 4.76, 2.37], [9.6, 1.62, 8.5], [4.82, 4.88, 8.99], [8.65, 8.22, 10.45], [7.4, 7.61, 2.62], [5.27, 5.29, 6.27]], "Na": [[4.1, 9.29, 10.33], [1.65, 9.32, 2.23], [9.8, 8.14, 7.63], [4.49, 7.67, 6.44], [7.79, 3.75, 9.9], [2.84, 4.28, 3.97], [10.38, 5.63, 9.83], [5.84, 5.84, 0.7], [2.09, 3.65, 9.93], [6.64, 9.76, 8.5], [3.45, 1.29, 4.66], [7.2, 0.09, 3.68], [2.15, 5.64, 6.88]], "O": [[4.25, 9.65, 7.29], [7.72, 7.91, 8.97], [10.01, 5.54, 2.88], [4.67, 2.16, 1.23], [2.82, 3.08, 6.15], [5.92, 0.51, 10.05], [6.92, 4.02, 1.52], [6.49, 5.36, 9.2], [2.57, 1.66, 8.19], [3.62, 5.85, 2.09], [9.69, 9.92, 5.74], [8.64, 9.97, 0.16], [7.88, 7.29, 0.98], [8.26, 8.84, 3.47], [4.65, 3.03, 9.0], [7.71, 4.03, 5.3], [5.62, 7.86, 2.79], [9.46, 4.08, 0.9], [8.91, 3.14, 8.09], [6.76, 6.32, 6.49], [4.96, 10.28, 4.42], [1.47, 6.03, 4.7], [7.98, 1.53, 5.49], [1.8, 9.66, 8.73], [2.12, 7.97, 6.46], [0.21, 1.29, 9.61], [0.03, 1.57, 7.0], [2.42, 7.79, 0.11], [10.58, 1.57, 4.42], [0.47, 8.56, 3.98], [1.22, 5.29, 0.53], [7.48, 6.0, 3.42], [8.78, 3.13, 3.11], [10.32, 7.9, 9.92], [8.69, 1.7, 10.47], [3.81, 5.28, 10.29], [2.2, 0.96, 2.74], [5.24, 1.34, 6.44], [6.9, 9.77, 6.28], [9.37, 6.84, 5.21], [4.61, 5.84, 4.8], [3.11, 0.93, 10.56], [7.29, 1.33, 1.74], [4.12, 10.05, 1.71], [1.88, 10.65, 5.86], [5.69, 2.47, 3.9], [1.09, 3.47, 2.68], [10.24, 1.29, 1.7], [0.8, 4.09, 7.95], [9.17, 5.83, 7.87], [8.64, 0.23, 8.11], [3.26, 8.11, 3.78], [4.23, 5.73, 7.59], [10.2, 4.18, 5.54], [0.84, 10.12, 0.29], [5.48, 3.65, 6.6]]}}, "density": {"method": "The volume that VASP's r²SCAN+rVV10 gave after the learned potential's quench.", "known_error": "It was 4% from the measured density (root mean square) in 45 oxide glasses and dense films.", "g_per_cm3": 2.78}, "thermal_conductivity": {"method": "Calculated by the harmonic theory of Allen and Feldman, in r²SCAN+rVV10 without spin, by our plane-wave PAW DFT code. That relaxed the cell's atoms again at its volume, to 0.003 eV/Å, and found its force constants by perturbation theory, at 500 eV and Γ. They were interpolated to 4×4×4 wavevectors, with the long-ranged forces of the Born charges. A mode's diffusivity sums its couplings to the others by the heat flux, and we gave that sum's delta function a Gaussian's standard deviation of 1.3 meV, which is four spacings of the lower half of the modes. The modes have Bose–Einstein statistics, and the structure is frozen at every temperature. Anharmonicity, the long free paths of sound waves, any electrons' heat and a film's interfaces are left out.", "known_error": "It usually reads low, and it failed its check on films. For about 55 bulk oxide glasses at room temperature, it gave a median 0.8 of the measured value, and 0.65 to 1.1 for eight in ten. About a quarter of those were measured as diffusivities, which we multiplied by our own heat capacities. For 19 oxide and nitride films the median was 0.8 too, but that range was 0.5 to 1.6, and it predicted the changes between one laboratory's films no better than assuming none. In–Zn and In–Ga–Zn oxides read 0.45 to 0.75, and no oxide of Hf or Zr could be checked. Other temperatures are nearly unchecked, and the cold values can be much lower still, as Si₃N₄'s was at 100 K.", "at_300_k_w_per_m_k": 1.18, "along_x_y_and_z_at_300_k_w_per_m_k": [1.29, 1.05, 1.19], "by_temperature_w_per_m_k": {"100 K": 0.53, "150 K": 0.781, "200 K": 0.958, "250 K": 1.09, "300 K": 1.18, "400 K": 1.3, "500 K": 1.37, "600 K": 1.41}}, "dielectric_response": {"method": "Perturbation theory in r²SCAN+rVV10 by our DFT code, on a shifted 2×2×2 mesh, with the ions' part from the harmonic modes at Γ. One soft mode can dominate that part in a cell.", "known_error": "These weren't themselves checked against measurements. In 356 oxide cells both constants were a median 2% above those of a method in VASP, whose static constant erred by about 25% against measured oxides. That one was 1.6 to 1.8 times too high for five of nine films with much La or Zr, and only 0.4 to 0.6 of the four highest measured constants, those of Nb₂O₅, SrTa₂O₆, LaLuO₃ and a bismuth borate.", "electronic_dielectric_constant": 2.55, "static_dielectric_constant": 7.05, "mean_born_charges_e": {"Al": 2.55, "Na": 1.07, "O": -1.75}}, "run_times": ["r²SCAN+rVV10 relaxation, perturbation theory with a field and Allen–Feldman sums in our DFT code (102 atoms): 462 s on 16 vCPUs (AMD EPYC)."]}